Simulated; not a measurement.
{"material": "amorphous SiO₂/largely crystalline HfO₂ with an oxide layer of 50% Gd and 50% Yb", "family": "dipole layers between amorphous silica and largely crystalline hafnia", "design": {"dopant": "Gd", "codopant": "Yb", "share": 50}, "added_cations_1e14_per_cm2": {"Gd": 3.63, "Yb": 3.63}, "method": "Learned potentials made this structure. NEP89 quenched the two films, and PET-MAD relaxed them, and then, with every mass set to 25 u, melted the middle of the stack at 5000 K, held it at 3200 K for 4.5 ps, cooled it to 1400 K in 9 ps and then to 100 K, and relaxed it. r²SCAN in VASP at 420 eV (PAW, Γ point, dipole correction) then relaxed it for up to 12 steps, towards 0.12 eV/Å. Atoms tagged 0 stayed where the potentials put them, and those tagged 2 moved as one body. A threshold shift is the vacuum step of a blank, which is the same stack with a layer of HfO₂, less this stack's. The learned potential is poor for open 4f shells, so it melted Y in place of Gd, and only the DFT relaxation tells the two apart. There Gd is trivalent, with its 4f electrons held in the core, so their levels are left out of the gap. The learned potential is poor for open 4f shells, so it melted Lu in place of Yb, and only the DFT relaxation tells the two apart. There Yb is trivalent, with its 4f electrons held in the core, so their levels are left out of the gap. Our DFT code has no PAW file of Eu, Gd or Yb with 4f in the core, so VASP calculated these cells. The undoped ones are our DFT code's.", "check_against_measurements": "This method missed its check: for six elements, differences between mean shifts were 0.32 V off, where 0.25 was allowed and predicting no change gives 0.44. That supports a large change's direction, and not its size. The other quantities are unchecked. Measured with Gd alone, in other stacks: about −0.35 V from a cap of unknown dose, though +0.11 V without the gate's silicon overlayer (Caraveo-Frescas et al., Applied Physics Letters, 2012). No measured shift was compared for Yb.", "limits": "There is no silicon channel, gate metal or fixed charge, and the layer was put at the interface by hand. The potentials have no explicit long-range electrostatics. PET-MAD's energies favour large dipoles more than r²SCAN's do, so it probably exaggerates differences between layers. The slab's free faces can set its gap. The melt's height is fixed by an assumed volume for each oxide, which the added thickness mostly repeats.", "note": "This is one small glass. Its step scatters from glass to glass by 0.6 to 1.2 V, depending on the layer, so only the mean of many is a prediction. A state's shares are of its weight inside VASP's PAW spheres, and another division would give other shares.", "zero_of_the_shifts": "The blank only adds HfO₂ to HfO₂, which should shift nothing, yet its vacuum step lies 0.26 ± 0.05 V from that of the stack with no layer, for an unknown cause. So the zero of these shifts is unsure by about that much, and those from the blank were mostly more negative than the measured ones.", "threshold_shift_of_all_cells_V": {"mean": -0.424, "standard_error": 0.083, "cells": 128, "mean_from_the_stack_with_no_layer": -0.159}, "r2SCAN": {"vacuum_step_hafnia_less_silica_eV": 2.139, "slab_gap_eV": 1.105, "highest_filled_state_shares": {"O": 0.94, "Si": 0.0, "Hf": 0.06, "Yb": 0.0, "Gd": 0.0}, "lowest_empty_state_shares": {"O": 0.55, "Si": 0.45, "Hf": 0.0, "Yb": 0.0, "Gd": 0.0}, "threshold_shift_V": -3.779, "largest_force_left_eV_per_angstrom": 0.068, "dopants": {"Gd": {"effective_coordination_number": 5.12, "oxygen_bond_angstrom": 2.249, "share_of_its_oxygens_on_Si": 0.47, "share_of_its_oxygens_on_Hf": 0.58}, "Yb": {"effective_coordination_number": 4.93, "oxygen_bond_angstrom": 2.18, "share_of_its_oxygens_on_Si": 0.37, "share_of_its_oxygens_on_Hf": 0.63}}, "Si_O_Si_bridges": 41, "oxygens_on_one_Si": 13, "O_O_bonds": 0}, "HSE06_on_that_structure": {"slab_gap_eV": 2.179}, "structure_from_the_learned_potentials": {"cell_angstrom": [10.5, 10.5, 29.0], "elements": "O O Si O Si O Si O O O O Si O Si O O Si O O O O O O Si O O O O Si O O O Si Si Si O O Si O O Si O Si O O Si Si O O Si O Si Si O Si Si O O O O O O O O O O O Si O O Si Si O O Hf Hf O O O Hf Hf O O O O Hf Hf O Hf O Hf Hf O O O O O O O Hf Hf O O O O O O O O O Hf Hf O O O Hf Hf O O Hf O Hf O O O O Hf O Hf Hf O Hf Hf O O O O O Hf O Hf O O O Yb Gd Yb Gd O O O O Gd O O O O Yb O Gd Yb O O O", "tags": "00001100111011010101000000110000100001011011001110101111010001100100101011122122111212212221211121221111211112211212122221222111222112221212122111111111111111111111", "positions_angstrom": [[2.664, 7.051, 7.476], [5.564, 3.476, 7.948], [6.219, 0.589, 6.978], [2.446, 10.055, 8.888], [4.916, 2.241, 11.351], [7.17, 9.892, 10.305], [6.163, 3.412, 6.447], [1.375, 8.033, 5.444], [7.838, 8.698, 12.484], [6.856, 6.295, 10.142], [9.959, 9.213, 14.192], [8.824, 4.387, 7.265], [4.393, 5.994, 12.164], [9.08, 1.623, 11.914], [7.292, 1.156, 8.09], [1.899, 4.092, 12.541], [5.41, 6.345, 5.954], [3.833, 7.212, 9.782], [6.736, 7.254, 5.645], [1.273, 7.751, 9.881], [0.376, 8.959, 7.695], [8.032, 5.595, 7.945], [9.531, 3.603, 8.506], [0.558, 3.048, 8.528], [3.46, 4.846, 8.526], [6.916, 9.828, 6.243], [8.28, 1.843, 13.259], [6.056, 0.12, 12.707], [0.179, 8.973, 6.097], [4.008, 6.889, 5.26], [3.392, 2.081, 8.548], [5.607, 4.732, 5.63], [0.775, 3.962, 11.414], [7.649, 8.38, 6.435], [3.836, 6.4, 8.404], [9.908, 4.815, 6.125], [5.872, 1.86, 5.981], [9.343, 9.184, 12.725], [5.21, 6.528, 7.552], [0.333, 5.527, 11.144], [1.635, 9.059, 18.126], [7.77, 8.082, 8.046], [4.084, 7.418, 11.425], [9.303, 7.098, 9.756], [9.162, 8.438, 5.798], [3.307, 0.58, 7.926], [7.878, 6.782, 9.034], [0.065, 8.665, 17.995], [10.055, 3.018, 12.03], [0.934, 4.253, 6.019], [4.366, 5.813, 15.15], [4.21, 3.451, 8.812], [7.126, 0.912, 9.73], [8.296, 1.771, 10.49], [1.586, 8.712, 8.692], [6.541, 9.439, 11.781], [0.987, 2.714, 5.398], [4.58, 3.604, 10.394], [1.383, 4.032, 7.549], [1.86, 5.415, 5.386], [4.829, 0.07, 7.674], [1.146, 3.19, 10.023], [5.644, 1.392, 10.159], [2.594, 0.757, 6.471], [7.766, 3.491, 6.466], [8.527, 6.964, 18.265], [0.278, 0.039, 5.59], [2.464, 6.873, 5.856], [5.363, 8.371, 11.524], [0.528, 1.597, 7.779], [0.027, 7.061, 10.739], [1.073, 1.298, 6.249], [10.419, 1.112, 17.74], [2.782, 7.908, 12.23], [9.563, 1.736, 19.392], [2.487, 8.73, 23.32], [1.016, 8.732, 21.926], [7.662, 2.833, 15.57], [8.987, 8.741, 21.719], [2.488, 1.728, 23.319], [9.13, 8.613, 19.523], [9.965, 10.406, 20.092], [0.394, 5.645, 17.874], [1.341, 10.481, 23.74], [2.013, 7.474, 14.921], [2.488, 5.226, 23.317], [10.404, 3.479, 22.204], [5.04, 7.153, 20.028], [7.741, 5.231, 23.304], [3.786, 6.978, 23.689], [5.15, 6.98, 22.214], [4.083, 3.782, 16.486], [3.784, 10.479, 23.694], [5.102, 10.486, 20.058], [4.471, 2.541, 14.887], [5.906, 2.928, 12.417], [8.987, 1.73, 21.722], [5.39, 2.361, 17.608], [1.019, 5.228, 21.921], [5.148, 10.48, 22.216], [5.607, 5.754, 18.721], [6.674, 0.182, 16.301], [4.848, 9.426, 17.736], [2.31, 2.6, 17.035], [3.733, 8.734, 21.733], [7.644, 1.732, 18.844], [10.156, 6.969, 20.165], [7.294, 4.673, 19.102], [6.142, 4.707, 16.618], [6.263, 8.731, 21.92], [5.152, 3.479, 22.213], [0.701, 4.137, 16.579], [10.237, 3.509, 20.079], [6.265, 1.728, 21.927], [0.164, 2.58, 15.284], [10.406, 6.98, 22.202], [9.376, 5.273, 19.307], [9.038, 6.983, 23.672], [6.595, 10.478, 23.738], [7.74, 8.731, 23.305], [8.991, 5.232, 21.719], [6.819, 8.738, 16.725], [1.34, 3.48, 23.74], [9.036, 10.483, 23.682], [3.737, 1.727, 21.733], [7.279, 5.254, 13.681], [1.226, 1.122, 16.314], [2.362, 4.368, 15.321], [7.742, 1.729, 23.309], [10.402, 10.483, 22.206], [3.785, 3.475, 23.689], [3.945, 8.881, 19.613], [6.0, 0.573, 18.34], [6.265, 5.231, 21.919], [6.596, 3.483, 23.735], [1.343, 6.977, 23.735], [7.493, 9.455, 18.58], [9.036, 3.482, 23.675], [7.353, 3.286, 17.467], [3.737, 5.226, 21.733], [6.365, 6.226, 15.2], [1.019, 1.731, 21.924], [6.597, 6.982, 23.733], [2.684, 7.776, 18.227], [2.758, 5.852, 13.771], [6.245, 4.989, 11.762], [9.016, 3.668, 14.286], [6.354, 1.439, 14.404], [9.331, 3.672, 17.7], [9.75, 0.116, 11.95], [5.591, 8.198, 15.087], [7.992, 7.441, 15.707], [3.744, 7.892, 16.285], [10.374, 8.06, 12.004], [2.012, 9.724, 16.663], [10.126, 5.26, 15.297], [3.987, 4.842, 18.198], [2.738, 2.414, 13.712], [5.72, 7.076, 17.287], [1.586, 9.132, 13.66], [9.914, 7.07, 16.547], [3.579, 1.646, 11.962], [1.921, 0.626, 14.377], [2.202, 9.903, 19.37]]}, "structure_after_r2SCAN": {"cell_angstrom": [10.5, 10.5, 29.0], "elements": "O O Si O Si O Si O O O O Si O Si O O Si O O O O O O Si O O O O Si O O O Si Si Si O O Si O O Si O Si O O Si Si O O Si O Si Si O Si Si O O O O O O O O O O O Si O O Si Si O O Hf Hf O O O Hf Hf O O O O Hf Hf O Hf O Hf Hf O O O O O O O Hf Hf O O O O O O O O O Hf Hf O O O Hf Hf O O Hf O Hf O O O O Hf O Hf Hf O Hf Hf O O O O O Hf O Hf O O O Yb Gd Yb Gd O O O O Gd O O O O Yb O Gd Yb O O O", "tags": "00001100111011010101000000110000100001011011001110101111010001100100101011122122111212212221211121221111211112211212122221222111222112221212122111111111111111111111", "positions_angstrom": [[2.664, 7.051, 7.476], [5.564, 3.476, 7.948], [6.219, 0.589, 6.978], [2.446, 10.055, 8.888], [4.937, 2.225, 11.343], [7.216, 9.876, 10.265], [6.163, 3.412, 6.447], [1.375, 8.033, 5.444], [7.93, 8.73, 12.459], [6.853, 6.314, 10.114], [10.084, 9.238, 14.157], [8.824, 4.387, 7.265], [4.487, 5.969, 12.108], [9.171, 1.575, 11.862], [7.292, 1.156, 8.09], [1.962, 4.133, 12.484], [5.41, 6.345, 5.954], [3.853, 7.221, 9.768], [6.736, 7.254, 5.645], [1.279, 7.727, 9.868], [0.376, 8.959, 7.695], [8.032, 5.595, 7.945], [9.531, 3.603, 8.506], [0.558, 3.048, 8.528], [3.46, 4.846, 8.526], [6.916, 9.828, 6.243], [8.401, 1.771, 13.219], [6.088, 0.126, 12.633], [0.179, 8.973, 6.097], [4.008, 6.889, 5.26], [3.392, 2.081, 8.548], [5.607, 4.732, 5.63], [0.838, 3.946, 11.379], [7.649, 8.38, 6.435], [3.836, 6.4, 8.404], [9.908, 4.815, 6.125], [5.872, 1.86, 5.981], [9.453, 9.178, 12.698], [5.21, 6.528, 7.552], [0.331, 5.47, 11.041], [1.845, 9.044, 18.014], [7.77, 8.082, 8.046], [4.165, 7.404, 11.413], [9.327, 7.098, 9.722], [9.162, 8.438, 5.798], [3.307, 0.58, 7.926], [7.892, 6.79, 9.034], [0.277, 8.667, 17.86], [10.146, 2.969, 11.978], [0.934, 4.253, 6.019], [4.579, 5.736, 15.06], [4.21, 3.451, 8.812], [7.152, 0.904, 9.732], [8.356, 1.748, 10.453], [1.567, 8.727, 8.72], [6.61, 9.427, 11.76], [0.987, 2.714, 5.398], [4.589, 3.586, 10.377], [1.383, 4.032, 7.549], [1.86, 5.415, 5.386], [4.829, 0.07, 7.674], [1.199, 3.162, 9.988], [5.666, 1.384, 10.131], [2.594, 0.757, 6.471], [7.766, 3.491, 6.466], [8.759, 6.958, 18.149], [0.278, 0.039, 5.59], [2.464, 6.873, 5.856], [5.449, 8.349, 11.478], [0.528, 1.597, 7.779], [0.04, 7.021, 10.727], [1.073, 1.298, 6.249], [10.643, 1.168, 17.642], [2.868, 7.888, 12.225], [9.769, 1.757, 19.315], [2.742, 8.765, 23.152], [1.272, 8.768, 21.759], [7.874, 2.774, 15.525], [9.243, 8.776, 21.552], [2.744, 1.763, 23.152], [9.361, 8.635, 19.397], [10.206, 10.421, 19.933], [0.62, 5.63, 17.762], [1.596, 10.516, 23.573], [2.088, 7.334, 14.96], [2.743, 5.261, 23.15], [10.66, 3.514, 22.037], [5.291, 7.203, 19.867], [7.997, 5.266, 23.136], [4.041, 7.014, 23.522], [5.406, 7.015, 22.047], [4.306, 3.782, 16.407], [4.04, 10.514, 23.527], [5.341, 10.501, 19.904], [4.589, 2.575, 14.787], [6.003, 2.886, 12.346], [9.243, 1.765, 21.554], [5.612, 2.325, 17.458], [1.275, 5.264, 21.754], [5.404, 10.515, 22.049], [5.828, 5.739, 18.663], [6.865, 0.108, 16.188], [5.09, 9.355, 17.626], [2.554, 2.597, 16.97], [3.989, 8.769, 21.566], [7.868, 1.697, 18.713], [10.397, 7.0, 20.009], [7.518, 4.661, 19.011], [6.366, 4.664, 16.54], [6.518, 8.766, 21.753], [5.407, 3.514, 22.046], [0.889, 4.081, 16.55], [10.469, 3.536, 19.93], [6.521, 1.763, 21.76], [0.474, 2.521, 15.16], [10.662, 7.015, 22.035], [9.6, 5.3, 19.224], [9.294, 7.018, 23.505], [6.85, 10.513, 23.571], [7.996, 8.766, 23.138], [9.246, 5.267, 21.552], [7.05, 8.678, 16.636], [1.596, 3.515, 23.573], [9.292, 10.518, 23.515], [3.992, 1.762, 21.566], [7.499, 5.171, 13.649], [1.499, 1.087, 16.305], [2.537, 4.34, 15.251], [7.998, 1.764, 23.142], [10.658, 10.518, 22.039], [4.041, 3.511, 23.522], [4.161, 8.919, 19.504], [6.239, 0.537, 18.201], [6.521, 5.266, 21.752], [6.851, 3.519, 23.568], [1.599, 7.012, 23.568], [7.73, 9.444, 18.437], [9.291, 3.517, 23.508], [7.566, 3.275, 17.409], [3.992, 5.261, 21.566], [6.588, 6.175, 15.163], [1.274, 1.766, 21.757], [6.852, 7.017, 23.566], [2.866, 7.761, 18.215], [2.898, 5.809, 13.758], [6.382, 4.957, 11.788], [9.231, 3.576, 14.257], [6.451, 1.421, 14.398], [9.535, 3.662, 17.589], [9.862, 0.077, 11.852], [5.798, 8.113, 15.004], [8.213, 7.374, 15.594], [3.96, 7.747, 16.272], [10.41, 7.985, 12.004], [2.219, 9.632, 16.5], [10.326, 5.173, 15.232], [4.192, 4.917, 18.05], [2.763, 2.478, 13.762], [5.993, 7.004, 17.19], [1.752, 9.11, 13.774], [10.159, 7.027, 16.419], [3.583, 1.694, 11.96], [2.163, 0.61, 14.374], [2.453, 9.998, 19.153]]}, "run_times": ["melt and quench of 2 cells with the learned potential PET-MAD, 64 runs (164 atoms): 2,868 to 4,470 s each on 4 vCPUs (AMD EPYC, Intel Xeon).", "r²SCAN relaxation in VASP, 128 runs (164 atoms): 917 to 5,126 s each on 16 vCPUs (AMD EPYC, Intel Xeon).", "HSE06 single point in VASP, 4 runs (164 atoms): 1,371 to 2,022 s each on 16 vCPUs (AMD EPYC, Intel Xeon)."]}